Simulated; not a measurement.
{"formula": "LaYCo10", "space_group": "Pmmm", "property": "electric field gradients and quadrupole couplings", "method": {"name": "r²SCAN", "program": "dft", "known_error": "In our tests on 74 crystals, none a known magnet or with a U, 83 quadrupole couplings lay typically 10% from the measured ones, but small ones can be far off, and in four salts with nearly degenerate d orbitals Fe's Mössbauer splittings were mostly 1.6 to 3 times too large."}, "notes": ["The gradients are for atoms at rest. Vzz is the tensor's principal value of largest size. A coupling is the size of eQVzz/h, for the isotope's tabulated quadrupole moment Q (Stone, IAEA, INDC(NDS)-0833, 2021). A site's number counts its element's sites in the structure's order.", "The gradients are those of the magnetic state, whose order, uneven filling of the orbitals or slight distortion can give a site a gradient or an asymmetry that the structure's symmetry forbids. Where it makes a site's atoms differ, the largest is given. An NQR line leaves out the hyperfine field of that order, which would split it.", "The remaining notes are on the crystal's structure and ground state.", "r²SCAN puts the magnetic metals Cr, Fe and Co too low in energy beside many of their compounds, so one that has been made can seem unstable, most of all where that element is among its competing phases.", "r²SCAN can give a metal moments that are too large, or that the real one lacks, and can choose the wrong order."], "caution": "Some of these results are doubtful; see the notes after them.", "values": {"sites": {"La": {"Vzz_1e21_V_per_m2": 12.1, "asymmetry": 0.48, "isotope": "139La", "quadrupole_coupling_size_MHz": 60.5, "highest_NQR_line_MHz": 12.7}, "Y": {"Vzz_1e21_V_per_m2": 8.11, "asymmetry": 0.37}, "Co1": {"Vzz_1e21_V_per_m2": -5.09, "asymmetry": 0.4, "Vzz_axis": "along c", "isotope": "59Co", "quadrupole_coupling_size_MHz": 51.7, "highest_NQR_line_MHz": 10.9}, "Co2": {"Vzz_1e21_V_per_m2": 2.45, "asymmetry": 0.11, "Vzz_axis": "along b", "isotope": "59Co", "quadrupole_coupling_size_MHz": 24.9, "highest_NQR_line_MHz": 5.34}, "Co3": {"Vzz_1e21_V_per_m2": 5.34, "asymmetry": 0.36, "Vzz_axis": "along c", "isotope": "59Co", "quadrupole_coupling_size_MHz": 54.3, "highest_NQR_line_MHz": 11.5}, "Co4": {"Vzz_1e21_V_per_m2": -1.57, "asymmetry": 0.01, "Vzz_axis": "along a", "isotope": "59Co", "quadrupole_coupling_size_MHz": 15.9, "highest_NQR_line_MHz": 3.41}, "Co5": {"Vzz_1e21_V_per_m2": -4.2, "asymmetry": 0.96, "Vzz_axis": "at 54° to its shortest bond (to Co)", "isotope": "59Co", "quadrupole_coupling_size_MHz": 42.6, "highest_NQR_line_MHz": 8.23}}}, "structure": {"cell": {"a": 3.865, "b": 4.952, "c": 8.959}, "sites": [["La", "1a", 0, 0, 0], ["Y", "1g", 0, 0.5, 0.5], ["Co", "1d", 0.5, 0, 0.5], ["Co", "1f", 0.5, 0.5, 0], ["Co", "2q", 0, 0, 0.3449], ["Co", "2r", 0, 0.5, 0.1736], ["Co", "4v", 0.5, 0.2563, 0.2595]], "relaxed_in": "r²SCAN", "starting_structure": "a calculated one from the Materials Project"}, "ground_state": {"method": "r²SCAN", "program": "dft", "energy_above_hull_meV_per_atom": 45, "magnetic_order": "ferromagnetic"}, "notes_on_the_results": {"notes": ["By Löwdin's projections, Co1's d orbitals hold 7.77 electrons, and dxy + dx²−y² − (dxz + dyz)/2 − dz² is +0.01, with z along the axis of Vzz; Co3's d orbitals hold 7.76 electrons, and dxy + dx²−y² − (dxz + dyz)/2 − dz² is +0.11, with z along the axis of Vzz; Co5's d orbitals hold 7.75 electrons, and dxy + dx²−y² − (dxz + dyz)/2 − dz² is +0.05, with z along the axis of Vzz. These counts move charge from anions to cations, so they compare only between sites with like neighbours, and to about 0.03 electron. A positive imbalance makes Vzz more positive, but uneven p orbitals, which aren't counted, often outweigh it.", "At La and Y, a coarser mesh of k-points may change the gradient by up to a quarter, or by 0.04 × 10²¹ V/m² where it is small.", "Where the asymmetry is near 1, Vzz's sign and axis say little."]}, "run_times": {"this_property": ["r²SCAN single point with electric field gradients, 2 runs (12 atoms, spin-polarised): 50 s (504 k-points) and 1.9 min (1,080 k-points) on 16 vCPUs (AMD EPYC).", "r²SCAN single point (12 atoms, 504 k-points, spin-polarised): 82 s on 16 vCPUs (AMD EPYC).", "Together these used 65 vCPU-minutes."]}}